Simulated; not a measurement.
{"formula": "AgCuCdSiS4", "space_group": "I-4", "property": "Seebeck coefficient against doping and temperature", "of": {"carriers": "electrons"}, "method": {"name": "Boltzmann equation at a constant relaxation time, on HSE06's bands with spin–orbit coupling, as our own script fitted them to its levels and r²SCAN's", "program": "The DFT code and BoltzTraP2 26.3.1"}, "notes": ["BoltzTraP2 interpolated the bands from 215 k-points that symmetry leaves distinct, and misses further points near the edges by about 1 meV.", "Each mass is that of one parabolic band with as many electrons and the same conductivity or Seebeck coefficient.", "The values without an axis are for grains of all orientations side by side.", "While one sign of carrier conducts, the coefficient depends on how the relaxation time changes with energy, and not on its length. The second set of values has scattering in proportion to the density of states, which in doped crystals missed measurements by more, nearly always falling short, and sometimes had the wrong sign.", "The highest power factor is sought among the dopings of 10¹⁷ to 10²¹ per cm³ that give the coefficient the carriers' own sign, and leave the Fermi level within 0.5 eV of the gap.", "Doping only moves the Fermi level in the static crystal's bands, which is crude at 10²¹ per cm³. Phonon drag and polarons are left out, and whether the crystal can be so doped or so heated isn't calculated.", "The remaining notes are on the crystal's structure and ground state.", "r²SCAN puts Cu's and Ag's filled d levels too high, so such a compound's gap is typically 0.6 to 1.1 eV too narrow, and can close."], "caution": "Some of these results are doubtful; see the notes after them.", "structure": {"cell": {"a": 5.555, "c": 10.663}, "sites": [["Ag", "2a", 0, 0, 0], ["Cu", "2b", 0, 0, 0.5], ["Cd", "2c", 0, 0.5, 0.25], ["Si", "2d", 0, 0.5, 0.75], ["S", "8g", 0.1992, 0.2644, 0.6291]], "relaxed_in": "r²SCAN", "starting_structure": "a calculated one from the Open Quantum Materials Database"}, "values": {"net_doping_per_cm3": [1e+18, 1e+19, 1e+20, 1e+21], "seebeck_coefficient_microvolt_per_K": {"300 K": [-304, -129, -34, null], "600 K": [-395, -206, -68, null], "900 K": [-451, -258, -100, null]}, "seebeck_coefficient_with_scattering_by_density_of_states_microvolt_per_K": {"300 K": [-254, -91, -14, null], "600 K": [-342, -157, -31, null], "900 K": [-393, -202, -50, null]}, "seebeck_coefficient_by_axis_microvolt_per_K": {"a": {"300 K": [-305, -130, -35, null], "600 K": [-396, -207, -69, null], "900 K": [-452, -258, -102, null]}, "c": {"300 K": [-303, -128, -33, null], "600 K": [-393, -204, -66, null], "900 K": [-448, -255, -97, null]}}, "conductivity_over_relaxation_time_1e18_per_ohm_m_s": {"300 K": [0.12, 1.2, 9.5, null], "600 K": [0.11, 1.1, 9.3, null], "900 K": [0.11, 1.0, 9.0, null]}, "conductivity_over_relaxation_time_by_axis_1e18_per_ohm_m_s": {"a": {"300 K": [0.13, 1.2, 10, null], "600 K": [0.12, 1.2, 10, null], "900 K": [0.11, 1.1, 9.8, null]}, "c": {"300 K": [0.1, 0.98, 7.8, null], "600 K": [0.096, 0.93, 7.7, null], "900 K": [0.089, 0.87, 7.4, null]}}, "fermi_level_above_the_conduction_band_bottom_eV": {"300 K": [-0.02, 0.06, 0.3, null], "600 K": [-0.11, 0.03, 0.29, null], "900 K": [-0.21, -0.02, 0.28, null]}, "conductivity_mass_in_electron_masses": {"300 K": [0.24, 0.24, 0.3, null], "600 K": [0.25, 0.26, 0.3, null], "900 K": [0.27, 0.27, 0.31, null]}, "seebeck_mass_in_electron_masses": {"300 K": [0.23, 0.23, 0.25, null], "600 K": [0.23, 0.23, 0.25, null], "900 K": [0.24, 0.24, 0.26, null]}, "highest_power_factor_over_relaxation_time_1e10_W_per_m_K2_s": {"300 K": 1.9, "600 K": 5.3, "900 K": 9.4}, "doping_at_that_power_factor_per_cm3": {"300 K": 1e+19, "600 K": 3e+19, "900 K": 5e+19}, "seebeck_coefficient_at_that_power_factor_microvolt_per_K": {"300 K": -132, "600 K": -138, "900 K": -134}, "gap_of_these_bands_eV": 2.1}, "ground_state": {"method": "r²SCAN", "program": "dft", "energy_above_hull_meV_per_atom": 11, "magnetic_order": "none"}, "notes_on_the_results": {"notes": ["The bands are r²SCAN's, corrected by a fit to HSE06's own levels at 47 k-points. Near the edges the fit misses a point that is left out of it by about 2 meV, on average.", "The bands have a gap of 2.10 eV, against a gap of 1.24 eV in r²SCAN with spin–orbit coupling.", "Within 0.3 eV of their bottom, the conduction bands have minima at Γ (one valley).", "A null Seebeck coefficient at one doping is where the Fermi level would lie over 0.5 eV beyond the gap, which wasn't calculated."], "on_the_method": {"known_error": "In our only tests with gaps over 1 eV in r²SCAN, on three oxides and TiCoSb, whose gaps reach 2.2 eV, it fell short of all 14 measured coefficients, typically by a third."}}, "run_times": {"this_property": ["r²SCAN+SOC single point with band energies, 4 runs (8 atoms, 4×4×4 k-mesh): from 11 s (bands at 18 k-points) to 32 s (bands at 150 k-points) on 16 vCPUs (AMD EPYC), summing to 73 s.", "r²SCAN+SOC single point with band energies, 2 runs (8 atoms, 4×4×4 k-mesh): 27 s (bands at 8 k-points) and 29 s (bands at 6 k-points) on 4 vCPUs (AMD EPYC).", "Gaussian-process model of a hybrid's correction to the bands, 3 runs: 1 to 2 s each on 4 vCPUs (Intel Xeon), summing to 4 s.", "HSE06+SOC single point with band energies, 2 runs (8 atoms, 3×3×3 k-mesh, light settings): 2.8 min (bands at 18 k-points) and 3.0 min (bands at 23 k-points) on 16 vCPUs (AMD EPYC).", "BoltzTraP2, band interpolation and Boltzmann transport (8 atoms, 10 bands, 215 irreducible k-points): 6 s on 4 vCPUs (Intel Xeon).", "BoltzTraP2, band interpolation and search for valleys (8 atoms, 10 bands, 215 irreducible k-points): 3 s on 4 vCPUs (Intel Xeon).", "Together these used 2.0 vCPU-hours."]}}